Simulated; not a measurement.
{"defect": "a vacancy of C", "place": "3.8 Å into the 4H-SiC from interface 2, 4H-SiC(1-100) under SiO₂", "stack": "SiO₂ on 4H-SiC(1-100)", "series": ["the C vacancy in a stack of SiO₂ on 4H-SiC(1-100), by its depth at interface 2, 4H-SiC(1-100) under SiO₂"], "model": "The clean cell has 265 atoms and is 12.3 × 10.1 Å in the plane. It repeats 13 Å of 4H-SiC and 12 Å of amorphous SiO₂, with no vacuum. In the plane the 4H-SiC has r²SCAN's lattice constant (a = 3.078 Å). The film is one small, fully bonded network of about 2.2 g/cm³, which stands in for the glass. Interface 1 has seven Si–O, four C–Si and three C–O bonds to the film. Interface 2 has seven Si–O, five C–Si and two C–O bonds to the film. The cell is one of 48 networks that were annealed by switching bonds under a model of springs, with four H atoms on chosen sorts of site. The learned potential PET-MAD relaxed the lowest, and r²SCAN chose among eight for a low energy, a clean gap, a small field in the channel and a usual density. The cell was aged until 47 anneals and pushes with PET-MAD proposed nothing that r²SCAN put 0.01 eV lower. r²SCAN then relaxed its atoms and its period. A real interface has many local structures, and this is only one.", "method": "Plane-wave PAW DFT in our DFT code, with waves that fade out about a cutoff of 510 eV and end at 561, the one k-point (¼, ¼, ¼) and 0.01 eV of Gaussian smearing. The meta-GGA r²SCAN and the screened hybrid HSE06 each relaxed all the atoms, at a fixed lattice. The learned potential PET-MAD, which knows no charge, relaxed 78 starts near this site and proposed 32 forms. Rough neutral single points, and then the relaxed states' orbitals, suggested which charges could be stable with the Fermi level between about -0.2 and 3.4 eV on HSE06's scale below. No charge past ±4 was tried, nor past ±2 in a cell that differs from the clean one only by an O atom or an added H. r²SCAN relaxed the likeliest forms, and some that were built by rule, with the charge +4, +3, +2, +1, 0, −1, −2, −3 or −4. In each charge that it held, it also relaxed any new form among the lowest two that another learned potential found from those forms and 32 or more distortions. That search had two rounds, whose starts and forms are counted together, repeats included. The second had more and other distortions, and handed up to twice as many forms to r²SCAN. HSE06 relaxed the lowest of them and further starts, with the charge +2, +1, 0, −1 or −2. Each charge's lowest state was then solved again, in every functional, with a free spin and a search for lower electronic states. A charge counts only if it stays at the defect. Its periodic images are removed by this study's own solution of Komsa and Pasquarello's model, with a Gaussian charge and a fitted dipole between layers of calculated permittivity, lined up at the far atoms. As a check, HSE06 relaxed each state again in a cell of twice the area, without that search. A layer's band edges are calculated apart, in the same functional on a k-mesh, and lined up by the potential at its inner atoms. They are the bulk material's, and lack a thin layer's confinement, though a monolayer's are those of the lone sheet. A crystal's have r²SCAN's shift from spin–orbit coupling, which nothing else has, and a glass's lie in the tails of its bands. No energy has vibrations or temperature.", "known_errors": "Against 10 measured levels of dangling bonds at Si and SiC under SiO₂, HSE06 was 0.58 eV off on average (28% of the gap). That failed our check, as it did no better between like cases than predicting no change. On Si its +1/0 levels were on average 0.31 eV too low (28%), and its 0/−1 levels 0.13 eV too high (12%). On SiC those of a C adatom over a second-layer C, which may not be the measured centre, were 2.01 eV too high (62%). On the hollow site, which was tried afterwards, its +1/0 level was 0.43 eV too low (13%), and its 0/−1 level 0.92 eV too high (28%). Against 46 measured levels of main-group defects in bulk crystals, placed in the middle of such stacks' channels, HSE06 gave a value for 43, and was 0.13 eV off on average (7% of the gap). That missed our marks, but beat predicting no change between like cases. Against 24 measured levels of transition metals placed likewise, HSE06 was 0.18 eV off on average (13% of the gap). That passed our check. Against 9 measured levels in insulators, which are less surely assigned, HSE06 gave a value for 7, and was 0.54 eV off on average (8% of the insulator's calculated gap), mostly too low. That missed our marks, but beat predicting no change between like cases. Against 36 measured valence offsets at insulators, HSE06 was 0.73 eV off on average (36% of their size), mostly too low. That missed our marks, but beat predicting no change between like cases. HSE06's isotropic hyperfine couplings were a median of 22% from 9 measured ones. That missed our marks, but beat predicting no change between like cases. A 4×4 k-mesh moved r²SCAN's formation energies of seven defects by up to 0.03 eV (about 1%) in a stack on Si that is 12 Å wide, and a Si vacancy's by 0.18 eV (about 5%) in one of 11 Å. The search for forms had one round unless the method says two, and it can miss a lower one, above all in a glass. After one round, a harder search put some charge over 0.1 eV lower in r²SCAN in 18 of 70 random defects, by 0.55 eV on average (19% of those formation energies) and up to 1.3. After two, a third round did so in 8 of 50 others, by 0.47 eV on average (23% of those formation energies) and up to 1.0. A state with fewer than two unpaired electrons had our DFT code's light search for lower electronic states, and its standard one lowered none of 180 such states. In 139 defects, VASP's r²SCAN levels on the same structures differed by 0.02 eV on average (0.8% of the first layer's HSE06 gap).", "conventions": "Edges, levels and orbitals count from each functional's own valence edge of 4H-SiC, where that layer comes nearest to the defect. A formation energy has the Fermi level there, and exchanges atoms with graphite. A solid element has its r²SCAN structure, a dense k-mesh, and no spin unless it's Cr, Mn, Fe, Co or Ni. Atoms keep their numbers in the clean stack. The near atoms' places count from the defect's centre, with z across the layers. Each is at its periodic image nearest that, so a bond may cross the cell's edge. An IAO charge is an atom's charge in our DFT code's intrinsic atomic orbitals. A distortion includes any shift of whole layers against each other, which so small a cell can exaggerate.", "the_site_in_the_clean_stack_in_HSE06": {"atoms": [{"atom": "C48", "bonds_angstrom": ["Si 1.877", "Si 1.888", "Si 1.890", "Si 1.896"], "bond_angles_degrees": [108.7, 108.9, 109.1, 109.4, 109.8, 110.9], "iao_charge": -1.05}], "distances_between_its_neighbours_angstrom": [3.07, 3.07, 3.07, 3.07, 3.1, 3.12]}, "band_edges_eV": {"HSE06": {"4H-SiC": {"valence": 0.0, "conduction": 3.13}, "amorphous SiO₂": {"valence": -2.49, "conduction": 4.98}}, "HISS": {"4H-SiC": {"valence": 0.0, "conduction": 3.67}, "amorphous SiO₂": {"valence": -2.8, "conduction": 5.74}}, "TASK": {"4H-SiC": {"valence": 0.0, "conduction": 2.96}, "amorphous SiO₂": {"valence": -2.29, "conduction": 6.21}}, "r²SCAN": {"4H-SiC": {"valence": 0.0, "conduction": 2.6}, "amorphous SiO₂": {"valence": -2.07, "conduction": 4.29}}, "G₀W₀ from HSE06, in the bulk crystal, on HSE06's scale, with no like correction to the defect's levels": {"known_error": "G₀W₀'s edges aren't shown to be better than the hybrids'. It has no vertex terms or vibrations, its gap of Si is 1.41 eV, or 26% over the 1.12 measured at room temperature, and a start from r²SCAN made seven crystals' gaps 6 to 15% narrower.", "4H-SiC": {"valence": -0.68, "conduction": 3.01}}}, "lowest held charges as the Fermi level rises through the gap of 4H-SiC": {"HSE06": ["+2", "+1", "0", "−1", "−2"], "HISS": ["+2", "+1", "0", "−1", "−2"], "TASK": ["+2", "+1", "0", "−2"], "r²SCAN": ["+2", "+1", "0", "−1", "−2"]}, "charge_transition_levels": [{"charges": "+2/+1", "eV": {"HSE06": 1.4, "HISS": 1.75, "TASK": 1.14, "r²SCAN": 0.97}, "against 4H-SiC": {"in the gap": ["HSE06", "HISS", "TASK", "r²SCAN"]}, "in_HSE06": {"both_charges_can_be_the_lowest": true, "mass_weighted_distortion_angstrom_root_u": 1.9, "from the edges of 4H-SiC, eV": {"over_valence": 1.4, "under_conduction": 1.74}, "from the edges of amorphous SiO₂, eV": {"over_valence": 3.89, "under_conduction": 3.58}, "at the fixed atoms of charge +2": {"vertical_level_eV": 1.89, "relaxation_energy_eV": 0.49}, "at the fixed atoms of charge +1": {"vertical_level_eV": 0.79, "relaxation_energy_eV": 0.61}, "eV in a cell of twice the area": 1.39}}, {"charges": "+1/0", "eV": {"HSE06": 1.54, "HISS": 1.92, "TASK": 1.26, "r²SCAN": 1.24}, "against 4H-SiC": {"in the gap": ["HSE06", "HISS", "TASK", "r²SCAN"]}, "in_HSE06": {"both_charges_can_be_the_lowest": true, "mass_weighted_distortion_angstrom_root_u": 2.5, "from the edges of 4H-SiC, eV": {"over_valence": 1.54, "under_conduction": 1.6}, "from the edges of amorphous SiO₂, eV": {"over_valence": 4.03, "under_conduction": 3.44}, "at the fixed atoms of charge +1": {"vertical_level_eV": 2.26, "relaxation_energy_eV": 0.73}, "at the fixed atoms of charge 0": {"vertical_level_eV": 0.8, "relaxation_energy_eV": 0.74}, "eV in a cell of twice the area": 1.51}}, {"charges": "0/−1", "eV": {"HSE06": 2.69, "HISS": 3.07, "TASK": 2.55, "r²SCAN": 2.25}, "against 4H-SiC": {"in the gap": ["HSE06", "HISS", "TASK", "r²SCAN"]}, "in_HSE06": {"both_charges_can_be_the_lowest": true, "mass_weighted_distortion_angstrom_root_u": 5.7, "note": "The two charges differ in their bonds, so the distortion and any relaxation energy include that rebonding, which may have a barrier.", "from the edges of 4H-SiC, eV": {"over_valence": 2.69, "under_conduction": 0.44}, "from the edges of amorphous SiO₂, eV": {"over_valence": 5.18, "under_conduction": 2.29}, "at the fixed atoms of charge 0": {"vertical_level_eV": 3.27, "relaxation_energy_eV": 0.57}, "at the fixed atoms of charge −1": {"vertical_level_eV": 2.03, "relaxation_energy_eV": 0.66}, "eV in a cell of twice the area": 2.74}}, {"charges": "−1/−2", "eV": {"HSE06": 2.72, "HISS": 3.13, "TASK": 2.31, "r²SCAN": 2.31}, "against 4H-SiC": {"in the gap": ["HSE06", "HISS", "TASK", "r²SCAN"]}, "in_HSE06": {"both_charges_can_be_the_lowest": true, "mass_weighted_distortion_angstrom_root_u": 3.0, "note": "The two charges differ in their bonds, so the distortion and any relaxation energy include that rebonding, which may have a barrier.", "from the edges of 4H-SiC, eV": {"over_valence": 2.72, "under_conduction": 0.42}, "from the edges of amorphous SiO₂, eV": {"over_valence": 5.21, "under_conduction": 2.26}, "at the fixed atoms of charge −1": {"vertical_level_eV": 3.51, "relaxation_energy_eV": 0.79}, "at the fixed atoms of charge −2": {"vertical_level_eV": 2.16, "relaxation_energy_eV": 0.56}, "eV in a cell of twice the area": 2.71}}], "U = E(q+1) + E(q−1) − 2E(q), in eV, by q": {"+1": {"HSE06": 0.14, "HISS": 0.18, "TASK": 0.12, "r²SCAN": 0.27}, "0": {"HSE06": 1.16, "HISS": 1.14, "TASK": 1.29, "r²SCAN": 1.01}, "−1": {"HSE06": 0.02, "HISS": 0.07, "TASK": -0.24, "r²SCAN": 0.06}}, "charge_states": [{"charge": "+2", "formation_energy_eV": {"HSE06": 1.69, "HISS": 1.47, "r²SCAN": 2.44}, "in_HSE06": {"net_spin_moment_mu_B": 0, "atoms": [{"atom": "Si38", "bonds_angstrom": {"C40": 1.864, "C54": 1.866, "C22": 1.869}, "bond_angles_degrees": [110.4, 112.5, 114.2], "iao_charge": 0.85, "iao_charge_in_the_clean_stack": 1.05}, {"atom": "Si46", "bonds_angstrom": {"C31": 1.819, "C62": 1.824, "C64": 1.84}, "bond_angles_degrees": [112.5, 114.9, 115.6], "iao_charge": 0.96, "iao_charge_in_the_clean_stack": 1.07}, {"atom": "Si69", "bonds_angstrom": {"C83": 1.839, "C84": 1.842, "C71": 1.849}, "bond_angles_degrees": [113.5, 113.9, 114.2], "iao_charge": 0.92, "iao_charge_in_the_clean_stack": 1.05}, {"atom": "Si37", "bonds_angstrom": {"C47": 1.85, "C39": 1.856, "C16": 1.87}, "bond_angles_degrees": [113.4, 114.0, 114.3], "iao_charge": 0.91, "iao_charge_in_the_clean_stack": 1.04}], "distances_across_the_defect_angstrom": {"Si38–Si69": 3.24, "Si38–Si37": 3.25, "Si38–Si46": 3.27, "Si46–Si69": 3.32, "Si46–Si37": 3.37, "Si69–Si37": 3.39}, "largest_move_of_a_host_atom_angstrom": {"within 5 Å": 0.17, "beyond": 0.09}, "localised_orbitals": [{"eV": 1.74, "spin": "both", "filling": 0.0, "share_on_the_near_atoms": 0.75, "largest_shares": {"Si37": 0.27, "Si69": 0.12, "Si46": 0.05, "Si38": 0.05}}, {"eV": 1.99, "spin": "both", "filling": 0.0, "share_on_the_near_atoms": 0.72, "largest_shares": {"Si46": 0.26, "Si38": 0.12, "Si69": 0.07, "C62": 0.04}}, {"eV": 2.11, "spin": "both", "filling": 0.0, "share_on_the_near_atoms": 0.73, "largest_shares": {"Si38": 0.2, "Si69": 0.18, "Si37": 0.06, "Si46": 0.05}}], "included_correction_for_periodic_images_eV": 0.35, "near_atoms_angstrom": {"Si38": [1.59, 0.64, -0.91], "Si69": [0.03, 0.67, 1.93], "Si37": [-1.65, 0.67, -1.01], "Si46": [0.01, -2.06, 0.04], "C22": [1.48, -0.06, -2.64], "C31": [-0.02, -2.5, -1.72], "C47": [-3.04, 0.0, 0.01], "C83": [-1.52, -0.01, 2.64], "C54": [3.07, -0.01, 0.03], "C40": [1.55, 2.51, -0.84], "C62": [-1.54, -2.5, 0.9], "C39": [-1.49, 2.52, -0.95], "C71": [0.02, 2.52, 1.79], "C64": [1.56, -2.51, 0.92], "C84": [1.57, -0.01, 2.68], "Si50": [0.02, 3.14, 0.02], "C16": [-1.57, -0.02, -2.75]}}, "change of HSE06's formation energy in a cell of twice the area, eV": 0.01}, {"charge": "+1", "formation_energy_eV": {"HSE06": 3.09, "HISS": 3.22, "r²SCAN": 3.42}, "in_HSE06": {"net_spin_moment_mu_B": 1, "atoms": [{"atom": "Si38", "bonds_angstrom": {"C40": 1.87, "C22": 1.875, "C54": 1.91}, "bond_angles_degrees": [107.7, 109.9, 113.9], "iao_charge": 0.84, "iao_charge_in_the_clean_stack": 1.05}, {"atom": "Si46", "bonds_angstrom": {"C62": 1.846, "C64": 1.854, "C31": 1.87}, "bond_angles_degrees": [107.4, 111.1, 115.2], "iao_charge": 0.86, "iao_charge_in_the_clean_stack": 1.07}, {"atom": "Si69", "bonds_angstrom": {"C84": 1.856, "C83": 1.86, "C71": 1.909}, "bond_angles_degrees": [108.7, 110.3, 114.0], "iao_charge": 0.81, "iao_charge_in_the_clean_stack": 1.05}, {"atom": "Si37", "bonds_angstrom": {"C39": 1.869, "C16": 1.889, "C47": 1.907}, "bond_angles_degrees": [110.8, 110.9, 114.0], "iao_charge": 0.75, "iao_charge_in_the_clean_stack": 1.04}], "distances_across_the_defect_angstrom": {"Si46–Si69": 3.03, "Si38–Si37": 3.06, "Si38–Si69": 3.13, "Si38–Si46": 3.15, "Si46–Si37": 3.3, "Si69–Si37": 3.32}, "largest_move_of_a_host_atom_angstrom": {"within 5 Å": 0.15, "beyond": 0.07}, "hirshfeld_spins": {"Si37": 0.24, "Si69": 0.13, "Si46": 0.13, "Si38": 0.06}, "hyperfine_couplings_MHz": [{"atom": "Si37", "isotope": "Si-29", "isotropic": -244.9, "principal_values": [-314.6, -211.2, -209.0]}, {"atom": "Si69", "isotope": "Si-29", "isotropic": -106.1, "principal_values": [-139.8, -90.2, -88.2]}, {"atom": "Si46", "isotope": "Si-29", "isotropic": -95.1, "principal_values": [-124.8, -81.2, -79.3]}, {"atom": "C39", "isotope": "C-13", "isotropic": 19.6, "principal_values": [15.4, 15.9, 27.6]}], "localised_orbitals": [{"eV": 0.93, "spin": "up", "filling": 1.0, "share_on_the_near_atoms": 0.79, "largest_shares": {"Si37": 0.2, "Si69": 0.12, "Si46": 0.11, "Si38": 0.07}}, {"eV": 2.15, "spin": "down", "filling": 0.0, "share_on_the_near_atoms": 0.76, "largest_shares": {"Si37": 0.17, "Si46": 0.12, "Si69": 0.12, "Si38": 0.1}}, {"eV": 2.35, "spin": "up", "filling": 0.0, "share_on_the_near_atoms": 0.73, "largest_shares": {"Si38": 0.2, "Si46": 0.12, "Si37": 0.11, "Si69": 0.07}}, {"eV": 2.52, "spin": "up", "filling": 0.0, "share_on_the_near_atoms": 0.72, "largest_shares": {"Si69": 0.18, "Si46": 0.14, "Si38": 0.11, "Si37": 0.05}}], "included_correction_for_periodic_images_eV": 0.09, "near_atoms_angstrom": {"Si38": [1.49, 0.65, -0.91], "Si69": [0.05, 0.55, 1.86], "Si46": [0.03, -1.94, 0.14], "Si37": [-1.56, 0.7, -1.04], "C31": [-0.02, -2.44, -1.66], "C47": [-3.01, 0.01, -0.01], "C54": [3.02, -0.01, 0.03], "C71": [0.02, 2.45, 1.76], "C22": [1.47, -0.05, -2.66], "C83": [-1.53, -0.03, 2.66], "C40": [1.54, 2.52, -0.84], "C62": [-1.54, -2.51, 0.91], "C39": [-1.51, 2.56, -0.97], "Si50": [0.0, 3.14, 0.01], "C64": [1.58, -2.54, 0.95], "C84": [1.59, -0.03, 2.72], "C16": [-1.6, 0.0, -2.8]}}, "change of HSE06's formation energy in a cell of twice the area, eV": 0.0, "higher_forms_without_the_electronic_search": {"r²SCAN": [{"eV_higher": 0.03, "net_spin_moment_mu_B": 1}]}}, {"charge": "0", "formation_energy_eV": {"HSE06": 4.62, "HISS": 5.14, "r²SCAN": 4.66}, "in_HSE06": {"net_spin_moment_mu_B": 0, "atoms": [{"atom": "Si38", "bonds_angstrom": {"C40": 1.876, "C22": 1.888, "C54": 2.008}, "bond_angles_degrees": [103.2, 105.5, 115.3], "iao_charge": 0.74, "iao_charge_in_the_clean_stack": 1.05}, {"atom": "Si46", "bonds_angstrom": {"C62": 1.864, "C64": 1.873, "C31": 1.944}, "bond_angles_degrees": [103.0, 105.6, 114.7], "iao_charge": 0.76, "iao_charge_in_the_clean_stack": 1.07}, {"atom": "Si69", "bonds_angstrom": {"C83": 1.872, "C84": 1.874, "C71": 2.001}, "bond_angles_degrees": [104.4, 104.9, 113.9], "iao_charge": 0.72, "iao_charge_in_the_clean_stack": 1.05}, {"atom": "Si37", "bonds_angstrom": {"C39": 1.875, "C16": 1.903, "C47": 1.987}, "bond_angles_degrees": [106.3, 106.7, 113.5], "iao_charge": 0.7, "iao_charge_in_the_clean_stack": 1.04}], "distances_across_the_defect_angstrom": {"Si46–Si69": 2.69, "Si38–Si37": 2.76, "Si38–Si69": 3.11, "Si38–Si46": 3.12, "Si46–Si37": 3.2, "Si69–Si37": 3.22}, "largest_move_of_a_host_atom_angstrom": {"within 5 Å": 0.24, "beyond": 0.08}, "localised_orbitals": [{"eV": 0.96, "spin": "both", "filling": 1.0, "share_on_the_near_atoms": 0.8, "largest_shares": {"Si37": 0.13, "Si69": 0.12, "Si46": 0.12, "Si38": 0.11}}, {"eV": 3.1, "spin": "both", "filling": 0.0, "share_on_the_near_atoms": 0.68, "largest_shares": {"Si38": 0.18, "Si37": 0.15, "C54": 0.06, "Si46": 0.05}}, {"eV": 3.32, "spin": "both", "filling": 0.0, "share_on_the_near_atoms": 0.61, "largest_shares": {"Si69": 0.15, "Si46": 0.14, "Si38": 0.07, "C31": 0.05}}], "included_correction_for_periodic_images_eV": 0.0, "near_atoms_angstrom": {"Si38": [1.36, 0.7, -1.0], "Si46": [0.02, -1.82, 0.27], "Si69": [0.03, 0.39, 1.8], "Si37": [-1.4, 0.72, -1.06], "C31": [-0.01, -2.38, -1.6], "C47": [-2.94, 0.02, -0.02], "C71": [0.02, 2.38, 1.73], "C54": [2.95, 0.0, 0.0], "C83": [-1.55, -0.06, 2.71], "C22": [1.5, -0.02, -2.74], "C40": [1.55, 2.56, -0.87], "C62": [-1.56, -2.55, 0.94], "Si50": [0.01, 3.14, 0.0], "C39": [-1.51, 2.59, -0.98], "C64": [1.59, -2.56, 0.98], "C84": [1.59, -0.06, 2.74], "C16": [-1.58, 0.03, -2.82]}}, "change of HSE06's formation energy in a cell of twice the area, eV": -0.02, "higher_forms_without_the_electronic_search": {"r²SCAN": [{"eV_higher": 0.03, "net_spin_moment_mu_B": 0}, {"eV_higher": 0.47, "net_spin_moment_mu_B": 0}]}}, {"charge": "−1", "formation_energy_eV": {"HSE06": 7.32, "HISS": 8.21, "r²SCAN": 6.91}, "in_HSE06": {"net_spin_moment_mu_B": 1, "atoms": [{"atom": "Si38", "bonds_angstrom": {"C40": 1.944, "C54": 1.952, "C22": 2.016, "Si69": 2.513}, "bond_angles_degrees": [96.3, 96.7, 100.5, 101.7, 104.3, 151.0], "iao_charge": 0.71, "iao_charge_in_the_clean_stack": 1.05}, {"atom": "Si46", "bonds_angstrom": {"C31": 1.867, "C62": 1.886, "C64": 1.959}, "bond_angles_degrees": [106.5, 107.3, 109.0], "iao_charge": 0.65, "iao_charge_in_the_clean_stack": 1.07}, {"atom": "Si69", "bonds_angstrom": {"C84": 1.891, "C71": 1.894, "C83": 1.978, "Si38": 2.513}, "bond_angles_degrees": [98.2, 99.0, 103.6, 104.5, 113.2, 138.0], "iao_charge": 0.7, "iao_charge_in_the_clean_stack": 1.05}, {"atom": "Si37", "bonds_angstrom": {"C47": 1.918, "C16": 1.933, "C39": 1.966}, "bond_angles_degrees": [105.8, 108.6, 109.8], "iao_charge": 0.53, "iao_charge_in_the_clean_stack": 1.04}], "distances_across_the_defect_angstrom": {"Si38–Si69": 2.51, "Si38–Si46": 2.84, "Si38–Si37": 2.87, "Si46–Si37": 2.95, "Si46–Si69": 3.08, "Si69–Si37": 3.19}, "new_bonds_angstrom": {"Si38–Si69": 2.51}, "largest_move_of_a_host_atom_angstrom": {"within 5 Å": 0.38, "beyond": 0.31}, "hirshfeld_spins": {"Si46": 0.22, "Si37": 0.15, "Si38": 0.11, "C64": 0.06}, "hyperfine_couplings_MHz": [{"atom": "Si46", "isotope": "Si-29", "isotropic": -365.6, "principal_values": [-431.6, -335.3, -330.0]}, {"atom": "Si37", "isotope": "Si-29", "isotropic": -233.6, "principal_values": [-276.5, -214.7, -209.6]}, {"atom": "C64", "isotope": "C-13", "isotropic": 59.9, "principal_values": [53.9, 54.1, 71.8]}, {"atom": "C39", "isotope": "C-13", "isotropic": 42.5, "principal_values": [37.5, 38.2, 51.9]}], "localised_orbitals": [{"eV": 1.68, "spin": "up", "filling": 1.0, "share_on_the_near_atoms": 0.8, "largest_shares": {"Si37": 0.15, "Si69": 0.14, "Si38": 0.1, "Si46": 0.1}}, {"eV": 1.86, "spin": "down", "filling": 1.0, "share_on_the_near_atoms": 0.8, "largest_shares": {"Si37": 0.18, "Si69": 0.13, "Si46": 0.11, "Si38": 0.1}}, {"eV": 2.21, "spin": "up", "filling": 1.0, "share_on_the_near_atoms": 0.78, "largest_shares": {"Si46": 0.2, "Si37": 0.16, "Si38": 0.1, "C64": 0.07}}, {"eV": 3.41, "spin": "down", "filling": 0.0, "share_on_the_near_atoms": 0.69, "largest_shares": {"Si46": 0.18, "Si37": 0.13, "Si38": 0.09, "C64": 0.06}}, {"eV": 3.86, "spin": "up", "filling": 0.0, "share_on_the_near_atoms": 0.53, "largest_shares": {"Si38": 0.13, "Si69": 0.11, "Si46": 0.06, "C83": 0.05}}], "included_correction_for_periodic_images_eV": 0.08, "near_atoms_angstrom": {"Si38": [1.31, 0.59, -0.57], "Si69": [0.21, 0.69, 1.69], "Si46": [-0.05, -1.84, -0.03], "Si37": [-1.52, 0.53, -0.98], "C22": [1.38, -0.07, -2.47], "C83": [-1.43, 0.01, 2.55], "C40": [1.53, 2.51, -0.8], "C54": [3.06, -0.01, 0.08], "C39": [-1.51, 2.5, -0.94], "C64": [1.52, -2.51, 0.92], "C62": [-1.56, -2.52, 0.88], "C47": [-3.09, 0.0, -0.02], "C31": [-0.07, -2.56, -1.76], "Si50": [-0.01, 3.15, 0.03], "C71": [0.04, 2.58, 1.82], "C84": [1.62, 0.0, 2.74], "C16": [-1.66, -0.04, -2.82]}}, "change of HSE06's formation energy in a cell of twice the area, eV": 0.02, "higher_forms_without_the_electronic_search": {"r²SCAN": [{"eV_higher": 0.05, "net_spin_moment_mu_B": 1, "new_bonds_angstrom": {"Si46–Si69": 2.62}}]}}, {"charge": "−2", "formation_energy_eV": {"HSE06": 10.03, "HISS": 11.34, "r²SCAN": 9.22}, "in_HSE06": {"net_spin_moment_mu_B": 0, "atoms": [{"atom": "Si38", "bonds_angstrom": {"C22": 2.126, "C40": 2.142, "C54": 2.181, "Si46": 2.434, "Si69": 2.463, "Si37": 2.49}, "iao_charge": 0.51, "iao_charge_in_the_clean_stack": 1.05}, {"atom": "Si46", "bonds_angstrom": {"C31": 1.884, "C64": 1.914, "C62": 1.944, "Si38": 2.434}, "bond_angles_degrees": [101.1, 101.2, 103.0, 105.6, 113.8, 132.3], "iao_charge": 0.64, "iao_charge_in_the_clean_stack": 1.07}, {"atom": "Si69", "bonds_angstrom": {"C71": 1.9, "C84": 1.912, "C83": 1.959, "Si38": 2.463}, "bond_angles_degrees": [101.5, 102.0, 105.0, 105.1, 112.8, 130.4], "iao_charge": 0.6, "iao_charge_in_the_clean_stack": 1.05}, {"atom": "Si37", "bonds_angstrom": {"C39": 1.915, "C16": 1.952, "C47": 1.962, "Si38": 2.49}, "bond_angles_degrees": [99.1, 103.3, 105.5, 106.0, 112.5, 130.3], "iao_charge": 0.57, "iao_charge_in_the_clean_stack": 1.04}], "distances_across_the_defect_angstrom": {"Si38–Si46": 2.43, "Si38–Si69": 2.46, "Si38–Si37": 2.49, "Si46–Si69": 3.11, "Si46–Si37": 3.12, "Si69–Si37": 3.19}, "new_bonds_angstrom": {"Si37–Si38": 2.49, "Si38–Si46": 2.43, "Si38–Si69": 2.46}, "largest_move_of_a_host_atom_angstrom": {"within 5 Å": 0.69, "beyond": 0.17}, "localised_orbitals": [{"eV": 2.18, "spin": "both", "filling": 1.0, "share_on_the_near_atoms": 0.79, "largest_shares": {"Si37": 0.19, "Si69": 0.13, "Si38": 0.12, "C54": 0.08}}, {"eV": 2.34, "spin": "both", "filling": 1.0, "share_on_the_near_atoms": 0.79, "largest_shares": {"Si46": 0.19, "Si38": 0.13, "Si69": 0.09, "C40": 0.09}}], "included_correction_for_periodic_images_eV": 0.34, "near_atoms_angstrom": {"Si38": [0.98, 0.37, -0.57], "Si46": [0.14, -1.85, -0.05], "Si69": [0.16, 0.69, 1.73], "Si37": [-1.45, 0.66, -1.02], "C22": [1.38, -0.1, -2.6], "C40": [1.48, 2.44, -0.79], "C83": [-1.45, 0.02, 2.61], "C62": [-1.48, -2.46, 0.85], "C47": [-3.01, 0.02, -0.02], "C54": [3.02, -0.04, 0.08], "C31": [-0.04, -2.59, -1.78], "Si50": [0.0, 3.14, 0.03], "C39": [-1.54, 2.57, -0.96], "C71": [0.03, 2.59, 1.84], "C64": [1.59, -2.58, 0.95], "C84": [1.61, -0.01, 2.76], "C16": [-1.65, -0.04, -2.84]}}, "change of HSE06's formation energy in a cell of twice the area, eV": 0.01, "higher_forms_without_the_electronic_search": {"r²SCAN": [{"eV_higher": 0.37, "net_spin_moment_mu_B": 0, "new_bonds_angstrom": {"Si38–Si69": 2.41, "Si46–Si69": 2.44}}]}}], "to_add_to_HSE06's_formation_energies_eV": {"with C from 4H-SiC that is in equilibrium with the element Si": -0.55}, "charges_tried_and_not_held": {"r²SCAN": {"+4": "a hole lay in the stack's own filled states, wholly or in part", "+3": "a hole lay in the stack's own filled states, wholly or in part"}}, "agreement_of_the_functionals": {"formation_energies_of_one_sign": "5 of 5"}, "run_times": ["r²SCAN relaxation in our DFT code (265 atoms): 40 s on 16 vCPUs (AMD EPYC).", "search of the defect's forms with the learned potential PET-MAD, 2 runs (264 atoms): 406 to 680 s each on 16 vCPUs (AMD EPYC, Intel Xeon).", "r²SCAN single point with a search for lower states in our DFT code (265 atoms): 95 s on 16 vCPUs (AMD EPYC).", "r²SCAN rough single points on the proposed forms in our DFT code, 8 runs (264 atoms): 92 to 224 s each on 16 vCPUs (AMD EPYC 9755, Intel Xeon 6975P-C, Intel Xeon Platinum 8259CL, Intel Xeon Platinum 8488C).", "r²SCAN relaxation in our DFT code, 59 runs (264 atoms): 9 to 24 s each on one H100.", "relaxations with a learned potential, and not DFT, 10 runs (264 atoms): 8 to 17 s each on one shared H100.", "r²SCAN single point with a search for lower states in our DFT code, 5 runs (264 atoms): 11 to 13 s each on one H100.", "HSE06 relaxation in our DFT code (265 atoms): 244 s on 16 vCPUs (AMD EPYC).", "HSE06 single point with a search for lower states in our DFT code (265 atoms): 29 s on one H200.", "HSE06 relaxation in our DFT code, 11 runs (264 to 530 atoms): 13 to 51 s each on one H100.", "HSE06 single point with a search for lower states in our DFT code, 13 runs (264 atoms): 28 to 98 s each on one H100.", "HISS single point with a search for lower states in our DFT code, 6 runs (264 to 265 atoms): 43 to 60 s each on one H100.", "TASK single point with a search for lower states in our DFT code, 5 runs (264 atoms): 10 to 14 s each on one H100.", "TASK single point with a search for lower states in our DFT code (265 atoms): 78 s on 16 vCPUs (AMD EPYC)."]}